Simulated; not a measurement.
{"material": "amorphous Si₈₈P₁₂ oxide", "family": "silicate glasses and oxynitrides", "design": {"base": "Si", "second": "P", "second_percent": 12, "third": null, "third_percent": 0, "fourth": null, "fourth_percent": 0, "nitrogen": 0}, "nominal_atomic_percent": {"O": 67.32, "P": 3.92, "Si": 28.76}, "method": "One cell of this glass, which learned potentials quenched from the melt and DFT then relaxed. One cell's values scatter about the glass's. Springs kept the hot anions from pairing. So fast a quench leaves more disorder than a real glass has, and the composition may really crystallise or unmix. VASP then calculated the cells in r²SCAN+rVV10 at one k-point, without spin. A cell counts as relaxed if no force is over 0.15 eV/Å. A learned potential proposes how the ions follow a strain or a field, and directions in which it slides are pinned. That can leave one cell's modulus a fifth too high. The moduli are Voigt's averages, an upper bound. Neighbours are counted within 1.32 times the cation's usual distance to its three nearest anions, and their means are over the cations. The mean bond length averages each kind of bond's median. The formation energy is from the elements' crystals and molecules, whose runs had their own cutoff and k-meshes, with no correction. The electrons' responses are plain r²SCAN's. The spectrum is of independent electrons on a finer mesh, with the empty bands raised by HSE06's shift. Tauc's line is fitted where α is 30,000 to 200,000 per cm, and no gap is given where it ends well below the cells' lowest transitions. The index is at 633 nm, from ε∞ in a finite field, with that spectrum's dispersion.", "check_against_measurements": {"summary": "Against measurements on dense films and bulk glasses of oxides and oxynitrides, this method's mean error, and its root-mean-square error in a change, were: density 1% low and 5% (45 cases); Young's modulus 18% low and 21% (29 cases); index 1% high and 3% (34 cases); dielectric constant κ 3% low and 37% (76 cases); Tauc gap 13% low and 23% (31 cases, and 1 with no value). Over amorphous materials of all sorts, they were 1% high and 2% for 50 bond lengths, and 1% high and 13% for 53 coordination numbers. No formation energy or thermal conductivity was compared.", "properties": {"density": {"bar": "met", "least_change_taken_as_resolved": "12%"}, "Young's modulus": {"bar": "missed, with an error in a change of 21% (23% among films), against a bar of 11% and 64% for predicting no change", "least_change_taken_as_resolved": "26%"}, "refractive index": {"bar": "missed, with an error in a change of 4.1% among films, against a bar of 3.5% and 19% for predicting no change", "least_change_taken_as_resolved": "7%"}, "dielectric constant κ": {"bar": "missed, with an error in a change of 37% (45% among films), against a bar of 15% and 90% for predicting no change", "least_change_taken_as_resolved": "57%"}, "Tauc gap": {"bar": "missed, with an error in a change of 23%, against a bar of 9% and 39% for predicting no change", "least_change_taken_as_resolved": "26%"}, "mean bond length": {"bar": "missed, with an error in a change of 2.7% among films, against a bar of 2% and 22% for predicting no change", "least_change_taken_as_resolved": "4%"}, "mean coordination number": {"bar": "missed, with an error in a change of 13% (15% among films), against a bar of 10% and 69% for predicting no change", "least_change_taken_as_resolved": "17%"}}}, "atoms_in_the_cell": {"O": 68, "P": 4, "Si": 29}, "density_g_per_cm3": 2.453, "youngs_modulus_gpa": 82.624, "mean_coordination": 4.061, "mean_bond_length_angstrom": 1.612, "formation_energy_ev_per_atom": -2.896, "static_dielectric_constant": 4.418, "refractive_index": 1.507, "tauc_gap_ev": 8.206, "bulk_modulus_gpa": 40.707, "shear_modulus_gpa": 35.561, "electronic_dielectric_constant": 2.247, "hse06_gap_between_levels_at_gamma_ev": 6.221, "failures": [], "structure_from_the_learned_potential": {"cubic_cell_side_angstrom": 11.142, "positions_angstrom": {"O": [[8.553, 11.104, 6.75], [5.148, 1.451, 0.609], [5.872, 5.888, 4.45], [10.185, 5.882, 1.542], [0.348, 3.522, 0.168], [3.922, 1.15, 2.879], [0.453, 4.186, 2.555], [7.619, 1.801, 5.288], [10.54, 9.543, 4.794], [8.058, 4.099, 4.287], [2.416, 2.528, 1.349], [4.026, 4.734, 5.991], [1.481, 5.684, 4.313], [2.325, 2.357, 9.94], [4.526, 3.77, 10.59], [6.92, 3.44, 0.664], [9.356, 4.646, 10.888], [1.935, 9.341, 4.784], [8.673, 8.856, 7.98], [4.49, 11.052, 9.132], [7.66, 6.239, 2.469], [9.813, 7.569, 3.338], [0.054, 1.942, 7.36], [2.644, 3.612, 3.638], [0.305, 4.353, 6.261], [2.504, 5.59, 2.048], [9.315, 0.102, 9.229], [1.348, 9.467, 1.01], [1.987, 6.185, 6.848], [7.919, 4.356, 8.925], [9.995, 10.203, 1.249], [10.869, 6.996, 5.7], [9.374, 3.241, 1.835], [5.715, 3.219, 4.591], [6.478, 4.528, 6.715], [0.676, 11.011, 2.962], [7.229, 2.124, 2.894], [9.03, 3.684, 6.739], [0.689, 0.854, 0.429], [4.042, 7.74, 5.53], [5.062, 6.451, 2.008], [0.928, 0.472, 5.476], [5.992, 0.606, 7.017], [10.924, 10.372, 7.497], [6.333, 8.287, 3.433], [3.804, 9.212, 7.541], [5.971, 10.686, 2.327], [3.058, 4.39, 8.463], [4.363, 6.613, 7.843], [6.282, 8.174, 7.006], [4.413, 9.919, 4.216], [8.005, 10.087, 10.887], [3.244, 7.727, 0.536], [6.88, 10.488, 4.822], [8.187, 1.127, 0.721], [8.467, 8.102, 5.491], [3.787, 10.349, 0.935], [6.816, 0.97, 9.513], [4.693, 3.557, 2.054], [8.645, 8.108, 1.048], [4.677, 2.339, 8.468], [10.446, 4.026, 8.761], [2.151, 0.167, 7.842], [8.989, 2.328, 9.91], [3.138, 7.857, 3.115], [2.563, 9.514, 9.84], [8.255, 6.318, 7.312], [10.188, 8.781, 10.291]], "P": [[1.713, 4.762, 3.107], [7.242, 2.887, 4.252], [9.256, 9.263, 0.168], [9.171, 3.783, 9.668]], "Si": [[5.946, 9.829, 3.697], [6.256, 6.702, 3.097], [9.082, 6.912, 2.067], [1.392, 2.3, 0.145], [9.94, 8.049, 4.845], [0.39, 10.704, 1.387], [10.558, 3.418, 7.229], [3.365, 8.724, 4.443], [8.0, 2.514, 1.477], [3.191, 10.288, 8.576], [4.671, 7.973, 7.012], [3.625, 3.179, 9.37], [7.225, 0.388, 5.995], [3.525, 6.908, 1.896], [3.367, 5.455, 7.3], [0.808, 5.821, 5.821], [9.364, 10.327, 7.93], [0.734, 10.382, 4.454], [5.53, 4.641, 5.411], [7.937, 4.743, 7.328], [5.546, 0.966, 8.542], [8.198, 0.606, 10.307], [4.706, 0.306, 1.675], [2.759, 9.271, 0.277], [7.889, 7.862, 6.983], [3.446, 2.657, 2.548], [0.734, 0.47, 7.087], [5.354, 3.081, 0.645], [10.39, 4.308, 1.131]]}}, "structure_relaxed_by_dft": {"cubic_cell_side_angstrom": 11.11, "positions_angstrom": {"O": [[8.553, 11.067, 6.728], [5.125, 1.443, 0.595], [5.861, 5.87, 4.439], [10.194, 5.871, 1.549], [0.354, 3.508, 0.17], [3.93, 1.133, 2.888], [0.456, 4.154, 2.561], [7.592, 1.805, 5.289], [10.496, 9.544, 4.783], [8.04, 4.085, 4.284], [2.399, 2.488, 1.364], [3.988, 4.73, 5.97], [1.473, 5.666, 4.299], [2.324, 2.329, 9.914], [4.504, 3.767, 10.556], [6.906, 3.428, 0.663], [9.331, 4.647, 10.874], [1.927, 9.32, 4.76], [8.655, 8.828, 7.963], [4.489, 11.018, 9.125], [7.651, 6.205, 2.44], [9.767, 7.605, 3.289], [0.055, 1.943, 7.356], [2.64, 3.594, 3.645], [0.285, 4.354, 6.242], [2.493, 5.554, 2.04], [9.311, 0.131, 9.196], [1.327, 9.413, 1.018], [1.962, 6.194, 6.835], [7.88, 4.337, 8.924], [9.948, 10.155, 1.251], [10.823, 6.994, 5.655], [9.352, 3.224, 1.844], [5.692, 3.209, 4.585], [6.434, 4.518, 6.716], [0.67, 10.998, 2.948], [7.199, 2.118, 2.9], [8.982, 3.658, 6.736], [0.672, 0.832, 0.409], [4.026, 7.71, 5.517], [5.051, 6.411, 1.994], [0.934, 0.491, 5.461], [5.983, 0.577, 6.997], [10.92, 10.332, 7.478], [6.338, 8.252, 3.41], [3.792, 9.196, 7.516], [5.97, 10.639, 2.294], [3.021, 4.371, 8.433], [4.345, 6.593, 7.835], [6.265, 8.154, 6.991], [4.416, 9.88, 4.193], [7.989, 10.062, 10.825], [3.234, 7.687, 0.52], [6.881, 10.457, 4.794], [8.165, 1.11, 0.734], [8.428, 8.082, 5.467], [3.753, 10.313, 0.942], [6.808, 0.999, 9.479], [4.676, 3.547, 2.05], [8.63, 8.056, 0.973], [4.662, 2.335, 8.427], [10.401, 4.025, 8.746], [2.164, 0.193, 7.824], [8.968, 2.334, 9.923], [3.128, 7.823, 3.1], [2.541, 9.495, 9.812], [8.236, 6.296, 7.295], [10.182, 8.806, 10.228]], "P": [[1.711, 4.737, 3.107], [7.217, 2.882, 4.252], [9.232, 9.242, 0.142], [9.139, 3.784, 9.66]], "Si": [[5.951, 9.792, 3.672], [6.249, 6.668, 3.079], [9.063, 6.894, 2.034], [1.388, 2.276, 0.146], [9.896, 8.051, 4.808], [0.377, 10.662, 1.382], [10.518, 3.413, 7.215], [3.357, 8.695, 4.426], [7.976, 2.499, 1.487], [3.187, 10.267, 8.556], [4.655, 7.95, 6.997], [3.608, 3.168, 9.334], [7.221, 0.378, 5.977], [3.513, 6.87, 1.883], [3.335, 5.45, 7.284], [0.792, 5.821, 5.803], [9.362, 10.292, 7.917], [0.731, 10.369, 4.441], [5.496, 4.632, 5.402], [7.896, 4.726, 7.323], [5.535, 0.965, 8.514], [8.188, 0.632, 10.272], [4.693, 0.295, 1.665], [2.737, 9.228, 0.276], [7.867, 7.839, 6.963], [3.439, 2.635, 2.554], [0.745, 0.479, 7.073], [5.335, 3.074, 0.639], [10.375, 4.29, 1.146]]}}, "run_times": ["melt and quench on the learned potential PET-MAD-S 1.6 (with VASP's single points, to correct its pressure), 6 runs (101 atoms): 4,545 to 4,754 s each on 4 vCPUs (AMD EPYC).", "r²SCAN+rVV10 relaxation in VASP, 6 runs (101 atoms): 216 to 509 s each on 16 vCPUs (AMD EPYC, Intel Xeon).", "r²SCAN response to a field in VASP, 4 runs (101 atoms): 629 to 1,829 s each on 16 vCPUs (AMD EPYC, Intel Xeon).", "r²SCAN response to a field in VASP (again, by damped steps, as the Born charges had missed their sum rule), 2 runs (101 atoms): 1,678 to 2,145 s each on 16 vCPUs (AMD EPYC).", "r²SCAN+rVV10 force constants in VASP, 4 runs (101 atoms): 578 to 682 s each on 16 vCPUs (AMD EPYC).", "r²SCAN+rVV10 elastic constants in VASP, 6 runs (101 atoms): 649 to 1,135 s each on 16 vCPUs (AMD EPYC, Intel Xeon).", "HSE06 levels in VASP, 4 runs (101 atoms): 145 to 204 s each on 16 vCPUs (AMD EPYC).", "r²SCAN optical spectrum in VASP, 4 runs (101 atoms): 343 to 603 s each on 16 vCPUs (AMD EPYC, Intel Xeon)."]}